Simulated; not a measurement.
{"formula": "Hf4PtGa", "space_group": "P4/mcc", "property": "magnetic ground state among collinear orders", "method": {"name": "r²SCAN", "program": "dft", "known_error": "On metals with no moment on V to Ni or in an f shell in our tests, it told rightly whether a magnet has a net moment or is an antiferromagnet in 4 of 7, gave moments to 7 of 18 that have no magnetic order, and made weak magnets' moments several times too large. Its competing phases and elements may have used any of our builds. Put on one zero, their energies agreed within 0.13 meV per atom in nine of ten, but about one magnetic run in fifty ended in another state."}, "notes": ["The values with spin–orbit coupling rest on a further run, with no atom moved and the spins started along c. All the others leave it out.", "The polarisation is averaged over about 0.1 eV.", "This is the lowest state found from eight collinear starts."], "caution": "Some of these results are doubtful; see the notes after them.", "structure": {"cell": {"a": 6.632, "c": 5.377}, "sites": [["Hf", "8m", 0.1564, 0.3405, 0], ["Pt", "2a", 0, 0, 0.25], ["Ga", "2c", 0.5, 0.5, 0.25]], "relaxed_in": "r²SCAN", "starting_structure": "a calculated one from the Alexandria database"}, "values": {"magnetic_order": "ferromagnetic", "kind_of_order_is_decided_in_this_method": false, "net_moment_μB_per_formula_unit": 0.24, "magnetisation_T": 0.023, "spin_polarisation_at_fermi_level_percent": 1, "with_spin_orbit": {"net_spin_moment_μB_per_formula_unit": 0.0}, "without_it_on_the_same_k_points": {"net_spin_moment_μB_per_formula_unit": 0.31}}, "ground_state": {"method": "r²SCAN", "program": "dft", "energy_above_hull_meV_per_atom": 33}, "notes_on_the_results": {"notes": ["Its moments are too faint for the states to be ranked, so the kind of order isn't decided.", "The moment lies between the atoms. DFT often gives a metal weak moments that the real one lacks, so this one's may not be real.", "Its states at the Fermi level have no value with spin–orbit coupling, since the ground state and the further runs with it and without it don't all have the same net moment, which may or may not be the coupling's doing.", "The moments vanish in a run with spin–orbit coupling, so the magnetic order that is given may exist only without it."]}}